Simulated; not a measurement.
{"formula": "Rb3CeY2O6", "space_group": "C2/m", "property": "refractive index and optical absorption", "method": {"name": "r²SCAN+U by independent particles, moved to HSE06's gap, without excitons, local fields, phonons or spin–orbit coupling", "program": "dft", "known_error": "We have no test on magnets, and in our tests on 54 other crystals with direct gaps over 1.2 eV, it missed the refractive index measured below the gap by 3% on average."}, "notes": ["Spin–orbit coupling, which is left out, splits a partly filled f shell, and may change the gap and this spectrum markedly.", "The onsets share the error of HSE06's gap. We have no test on such magnets, and in our tests on 44 magnetic insulators of 3d metals HSE06 missed the measured gap by 0.7 eV on average.", "Coordinates of k are in the reciprocal axes of the conventional cell.", "The remaining notes are on the crystal's structure and ground state.", "In our tests on UO₂, CeO₂ and CeF₃, the gap in r²SCAN+U was about 1 to 3 eV too narrow (against the measured gaps in Chen and Kaltsoyannis, J. Phys. Chem. C 126, 11426, 2022; Lukens et al., Chemical Science, 2023; and Itoh et al., Journal of Luminescence, 2009).", "r²SCAN+U can choose the wrong magnetic order, or give one to a crystal that really has none."], "caution": "Some of these results are doubtful; see the notes after them.", "structure": {"cell": {"a": 6.146, "b": 10.646, "c": 6.83, "beta": 107.45}, "sites": [["Rb", "2a", 0, 0, 0], ["Rb", "4g", 0, 0.3328, 0], ["Ce", "2d", 0, 0.5, 0.5], ["Y", "4h", 0, 0.1666, 0.5], ["O", "4i", 0.214, 0, 0.6773], ["O", "8j", 0.2318, 0.3274, 0.6776]], "relaxed_in": "r²SCAN+U (U = 1 eV on Ce)", "starting_structure": "a calculated one from the Alexandria database"}, "values": {"refractive_index_at_long_wavelengths": 1.82, "electronic_permittivity": 3.32, "refractive_index_at_589_nm": 1.86, "refractive_index_at_589_nm_by_polarisation": {"perpendicular to the ab plane": 1.82, "along b": 1.88, "along a": 1.88}, "birefringence_at_long_wavelengths": 0.057, "birefringence_at_589_nm": 0.051, "abbe_number": null, "onset_of_direct_absorption_at_1_per_μm_eV": 2.85, "onset_above_band_gap_eV": 0.42, "onset_of_direct_absorption_at_10_per_μm_eV": 6.03, "direct_absorption_at_589_nm_per_μm": 0, "efficiency_of_an_ideal_solar_cell_0.5_μm_thick_by_direct_absorption_percent": 7.5}, "ground_state": {"method": "r²SCAN+U", "program": "dft", "energy_above_hull_meV_per_atom": 7, "magnetic_order": "ferromagnetic", "kind_of_order_is_decided_in_this_method": false}, "notes_on_the_results": {"notes": ["Every transition is moved up by 1.45 eV, which makes the least direct gap 2.44 eV, as in HSE06. That is also its band gap.", "The transition across r²SCAN+U's least direct gap, at the zone-boundary point k = (0, 1, 0), is weak: its Kane energy 2|p|²/m is 0.03 eV, as a mean over polarisations. No transition at that point up to 3.0 eV higher has a mean Kane energy of 1 eV.", "Direct absorption that is under 1 per μm, but can still matter in a thick piece, begins at the least direct gap of 2.44 eV.", "Some polarisation reaches 1 per μm at 2.54 eV, and at 3.53 eV all of them do, a spread of 0.99 eV. The first polarisation lies nearly perpendicular to the ab plane and the last along b, 90° apart. In between, the strongest absorption falls back to 1.5 per μm, at 3.53 eV.", "Up to 9 eV, the mean ε₂, smoothed by 0.1 eV, has peaks of 0.15 at 3.6 eV and 3.1 at 8.3 eV.", "The mean index rises by 0.0387 from 656 to 486 nm, for an Abbe number of 22.2, which doesn't count, since the crystal absorbs at or near those wavelengths.", "Sunlight (AM1.5G) offers 7.0 mA/cm² above the band gap of 2.44 eV, of which a film 500 nm thick on a mirror, with no reflection at its front, absorbs 3.9. With only the radiative loss of a perfect absorber with that gap, a film's efficiency would be 7.5%. That is as uncertain as the absorption near the edge.", "The shift exceeds the gap that it corrects, so the strength of the absorption near the edge is uncertain. Where that absorption is strong, the index is uncertain too, even at long wavelengths. In a magnet one shift for all transitions is crude, and those within an ion's own shell, which colour many such crystals, are missing. r²SCAN+U misplaces the f levels of Ce, so the transitions from or to them are unreliable.", "The remaining notes are on the crystal's structure and ground state.", "The magnetic order is undecided, since the lowest states are too close to rank with confidence."]}, "run_times": {"this_property": ["HSE06 single point with band energies (12 atoms, 36 k-points, bands at 3 k-points, spin-polarised): 6.7 min on 16 vCPUs (Intel Xeon).", "r²SCAN+U single point with independent-particle optics, 2 runs (12 atoms, 192 k-points, spin-polarised): 48 s (1 k-point for the optics, 39 empty bands) and 8.2 min (65 empty bands, k·p interpolation between the k-points) on 16 vCPUs (Intel Xeon).", "Together these used 4.2 vCPU-hours."]}}